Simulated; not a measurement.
{"series": "recombinative desorption, as the reaction changes (crystal: 4H-SiC; face: (0001); cover of the other sites: H; site: two neighbouring top atoms)", "what_changes": "the reaction", "about": "These values are gathered from the members' own records, and the series may have further members that aren't given here. A pair of members is compared in the methods that have both. The methods disagree on it if two put it in opposite orders, each by more than any stated margin, and it's otherwise too close to tell if one is within that margin. Signs are counted likewise. A percentage is null where the mean size is within the margin. Agreement between methods doesn't show that they're right.", "quantities": [{"quantity": "the reaction energy, in eV", "methods_and_checks": ["Plane-wave PAW DFT on slabs in VASP 6.6.1, with no zero-point terms. A learned potential proposed the structures, r²SCAN+rVV10 converged them, and any other method is a single point on those. This sort of step missed our check against measurements. Against 6 measured barriers to the desorption of H₂ from Si, Ge and diamond, and of HCl and HBr from Ge, with zero-point terms added and the lowest of our mechanisms for each, r²SCAN+rVV10 was off by 0.33 eV on average (15% of their mean size), and too high in 4. On the same structures the error was 0.34 eV (15%) in HSE06-D3(BJ), 0.43 eV (19%) in rev-vdW-DF2, 0.49 eV (21%) in RPBE. Of 8 differences over 0.3 eV between those cases, r²SCAN+rVV10 had the right sign in 8, and was off by 0.63 eV (39%) on average. Most of the references rest on desorption peaks with an assumed prefactor, and are uncertain by about 15%. The largest misses, on diamond, are each for one mechanism. These checks, and any counts of repeated searches, are from calculations in our DFT code, another code. On our DFT code's structures for 81 cases, VASP's barriers and energies differed from that code's by a mean 0.016 eV in r²SCAN+rVV10 (1.4% of their mean size), by 0.009 eV or less in HSE06-D3(BJ) and RPBE (under 1%), and by 0.031 eV in rev-vdW-DF2 (3%). In the 38 quickest of 64 cases that were repeated whole, r²SCAN+rVV10's values differed by a median 0.013 eV (1%). But three of those searches ended with another path or site, and had values up to fourfold, or 1.5 eV, apart. RPBE has no dispersion term, so can put a state that dispersion binds, as it does a large adsorbed molecule, far too high. The methods' agreement is therefore also counted without it."], "members": [{"member": "Br* + H* → HBr(g), at two neighbouring top atoms (Si–Br and Si–H)", "note": "Its own record lists a doubt.", "r²SCAN+rVV10": 4.16, "HSE06-D3(BJ)": 4.38, "rev-vdW-DF2": 4.11, "RPBE": 3.43}, {"member": "CH₃* + H* → CH₄(g), at two neighbouring top atoms (Si–CH₃ and Si–H)", "note": "Its own record lists a doubt.", "r²SCAN+rVV10": 3.02, "HSE06-D3(BJ)": 3.19, "rev-vdW-DF2": 2.99, "RPBE": 2.34}, {"member": "F* + H* → HF(g), at two neighbouring top atoms (Si–F and Si–H)", "note": "Its own record lists a doubt.", "r²SCAN+rVV10": 4.59, "HSE06-D3(BJ)": 4.54, "rev-vdW-DF2": 4.42, "RPBE": 3.99}], "agreement": {"margin": 0.03, "all methods but RPBE": {"on_each_member's_sign": {"agree": 3, "disagree": 0}, "on_each_pair's_order": {"agree": 3, "disagree": 0}}, "all methods": {"on_each_member's_sign": {"agree": 3, "disagree": 0}, "on_each_pair's_order": {"agree": 3, "disagree": 0}}, "HSE06-D3(BJ) against r²SCAN+rVV10": {"on_each_member's_sign": {"agree": 3, "disagree": 0}, "on_each_pair's_order": {"agree": 3, "disagree": 0}, "mean_difference": 0.113, "mean_absolute_difference_as_percent_of_the_mean_size": 3.7, "mean_absolute_difference_in_changes_between_members_as_percent_of_their_mean_size": 17.2}, "rev-vdW-DF2 against r²SCAN+rVV10": {"on_each_member's_sign": {"agree": 3, "disagree": 0}, "on_each_pair's_order": {"agree": 3, "disagree": 0}, "mean_difference": -0.0833, "mean_absolute_difference_as_percent_of_the_mean_size": 2.1, "mean_absolute_difference_in_changes_between_members_as_percent_of_their_mean_size": 8.9}, "RPBE against r²SCAN+rVV10": {"on_each_member's_sign": {"agree": 3, "disagree": 0}, "on_each_pair's_order": {"agree": 3, "disagree": 0}, "mean_difference": -0.67, "mean_absolute_difference_as_percent_of_the_mean_size": 17.1, "mean_absolute_difference_in_changes_between_members_as_percent_of_their_mean_size": 8.3}}}]}